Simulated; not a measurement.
{"formula": "C10H16Ag2Br4N4", "space_group": "P2_1/c", "property": "Bader charges", "method": {"name": "r²SCAN+rVV10, with Bader's analysis of the density", "program": "our DFT code", "known_error": "In our tests on over 100 crystals, our DFT code's and VASP's mean charges of an element differed by 0.01 e in the median, and by about 0.3 e at most, in perchlorates, where our DFT code's match a calculation with all the electrons."}, "notes": ["Sites are numbered by element in the order of the structure's list, and are given only where an element's atoms differ by 0.05 e or more.", "A Bader charge is not an oxidation state: in a salt it's usually smaller, and in an alloy it also counts how the atoms share the space.", "Our own script averages the atoms' charges, and gives any maximum of the density on a bond between two like atoms of a non-metal or metalloid to those atoms.", "The remaining notes are on the crystal's structure and ground state.", "r²SCAN+rVV10 puts Cu's and Ag's filled d levels too high, so such a compound's gap is typically 0.6 to 1.1 eV too narrow, and can close."], "values": {"mean_charges_e": {"Ag": 0.45, "C": 0.5, "N": -1.34, "H": 0.12, "Br": -0.62}, "charges_of_unlike_sites_e": {"C1": 0.34, "C2": 1.09, "C3": 0.38, "C4": 0.4, "C5": 0.3, "H1": 0.1, "H2": 0.09, "H3": 0.2, "H4": 0.16, "H5": 0.08, "H6": 0.07, "H7": 0.09, "H8": 0.17}, "mean_basin_volumes_Å3": {"Ag": 23.0, "C": 9.9, "N": 11.2, "H": 5.8, "Br": 37.0}}, "structure": {"cell": {"a": 8.912, "b": 12.546, "c": 8.049, "beta": 103.83}, "sites": [["Ag", "4e", 0.0849, 0.1275, 0.0251], ["C", "4e", 0.0375, 0.5417, 0.954], ["C", "4e", 0.2202, 0.6578, 0.1572], ["C", "4e", 0.3208, 0.5101, 0.0805], ["C", "4e", 0.4346, 0.5639, 0.1913], ["C", "4e", 0.4502, 0.7334, 0.3598], ["N", "4e", 0.1885, 0.5705, 0.06], ["N", "4e", 0.3695, 0.6557, 0.2361], ["H", "4e", 0.0328, 0.1138, 0.5712], ["H", "4e", 0.054, 0.5107, 0.8328], ["H", "4e", 0.138, 0.7188, 0.1687], ["H", "4e", 0.3194, 0.0649, 0.5143], ["H", "4e", 0.4744, 0.698, 0.487], ["H", "4e", 0.3772, 0.6964, 0.8536], ["H", "4e", 0.4414, 0.2547, 0.1722], ["H", "4e", 0.4455, 0.0447, 0.2556], ["Br", "4e", 0.1836, 0.2334, 0.3217], ["Br", "4e", 0.2143, 0.5687, 0.5654]], "relaxed_in": "r²SCAN+rVV10", "starting_structure": "a measured one from the Crystallography Open Database"}, "ground_state": {"method": "r²SCAN+rVV10", "program": "our DFT code", "energy_above_hull_meV_per_atom": 219, "magnetic_order": "none"}, "run_times": {"this_property": ["Our DFT code, r²SCAN+rVV10 single point with Bader charges (72 atoms, 48 k-points): 46 s on 16 vCPUs (AMD EPYC)."]}}